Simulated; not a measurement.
{"subject": "A step of wet etching: the Si–C bond of Si(CH₂SiH₃)₂(OH)–CH₂SiH₃, attacked in water by HF, with 3 further water molecules", "context": "The cluster is a free molecule that stands for one site of SiC or SiCO, with no lattice to hold it. The etchant is met in dilute HF. Clusters and etchants are crossed systematically, so this needn't be a workable etch, and one step's rate isn't a film's etch rate.", "cluster_smiles": "O[Si:1](C[SiH3])(C[SiH3])[CH2:2][SiH3]", "etchant_smiles": "[FH:3]", "numbered_atoms": "1 is the centre, 2 leaves it, and 3 or an atom like it attacks. Protons on N, O, S and halogens are free to move, so the names are of the starting forms.", "total_charge": 0, "method": {"search": "A learned potential (OrbMol-v2), with a correction for the solvent that we fitted to DFT, searched at random for the complexes, intermediates and saddles, with protons passing directly or by way of the other molecules. It kept only paths on which the named etchant breaks the named bond, though a water may bind the centre too, and which leave the cluster's other bonds whole. So an attack by another of the molecules, on another bond or on a capping group may be faster. Most of that search ran on a quicker network that we taught to copy the potential, which then refined the lowest. All structures are closed shells, so no path by way of radicals, or of the solid's own electrons and holes, was searched.", "structures_and_vibrations": "B3LYP-D4 in PySCF, in a C-PCM continuum of water with SMD's radii (but at least 2 Å for metals), then converged the lowest candidates, followed each saddle downhill to both its ends by relaxations in short steps, and gave the vibrations, by differences of its forces. Its basis is def2-SVP on H to F, and def2-TZVP on heavier atoms without the main groups' f functions, with diffuse functions on N, chalcogens and halogens. Every structure, vibration and energy here is from DFT or beyond. ", "energies": "Final energies are single points by PySCF, in the def2-TZVPD basis with density fitting, in SMD's continuum of water at 25 °C, with SMD18's radii for Br and I and at least 2 Å for each metal. Elements past Kr have def2's scalar-relativistic core potentials, and there is no other relativity, no spin–orbit coupling and no counterpoise correction. The second continuum is C-PCM, with 1.2 times the van der Waals radii (1.32 Å for H, and at least 2.4 Å for metals) and no surface tensions. The values in a vacuum are on the same structures. There most ions with two or more negative charges don't bind their last electrons, which only the basis holds in. CCSD(T) is a composite estimate of its basis limit in a vacuum, with ωB97M-V's solvation energy added: Hartree–Fock in quadruple zeta, MP2's correlation extrapolated from triple and quadruple zeta (both by PySCF), and Psi4's DLPNO-CCSD(T) less its local MP2 in triple zeta, with its normal cut-offs, but for a tight one on pairs and looser ones on triples. The bases are jun-cc-pV(n+d)Z for H, B to F and Al to Cl, cc-pwCVnZ for the d block, and aug-cc-pwCVnZ less its highest diffuse shell for the heavier p block, with core potentials from Cu on. The d block's outer cores and the heavier p block's d shells are correlated, and other cores are frozen. On 14 small reactions of ours, the local approximation was 0.014 eV (0.6% of their mean size) from canonical CCSD(T) on average, and at most 0.04 eV (3%), and bound every complex a little too weakly.", "charges_and_bond_orders": "Charges, Wiberg's bond orders (both in intrinsic atomic orbitals) and frontier levels are ωB97M-V's in SMD. Atoms are numbered by their lines in that point's own structure, and angles are in degrees.", "free_energies": "A free energy adds to each method's energy the zero-point and thermal terms of a rigid rotor and harmonic oscillator, with Grimme's free-rotor entropy for soft modes, at 1 mol/L. Each state is the lowest arrangement that was found for it, with no symmetry number or entropy of conformers, so values are for one bond. Changes of conformer and of hydrogen bonds, the moves of protons away from an intermediate's centre or within the reactants' and products' complexes, and a metal's uptake of water are all taken to be fast.", "barriers_and_rates": "The barrier is the largest rise in free energy along the path, from the separate reactants, their complex, or any intermediate that is reached before that rise's top. B3LYP-D4, with estimated thermal terms, judges which minima off the path are so reached. But where such a minimum seemed deep enough to raise the barrier, and its way in lay within about 30 kJ/mol of that top, ωB97M-V at 25 °C settles it for all methods. Every method's barrier is along the path that is lowest by ωB97M-V, which needn't be its own lowest. Rates are Eyring's, with no tunnelling or recrossing. The continuum is that of pure water at 25 °C at every temperature, which is a rough stand-in for a hot or concentrated bath, and its own entropy is counted in the energy. Bringing molecules together costs a gas's entropy here, so a barrier from the separate reactants probably grows too fast with temperature, by roughly 15 kJ/mol in 100 K, and these rates give no reliable activation energy."}, "known_errors": "These calculations missed their check against measurements, in every method. On 31 measured rates of molecules in water, ωB97M-V's barriers are 13 kJ/mol (17%) off on average, which is over a hundredfold in rate. It orders 49 of 53 clearly different pairs of molecules' rates rightly, but its differences are about as far off as the measured ones are large. Against 19 etch rates of Si, Ge and their compounds, each taken as one site's barrier, it's 27 kJ/mol (30%) off, and orders only 16 of 21 clear pairs rightly, so it doesn't predict selectivities. Its 22 activation energies are 30 kJ/mol (51%) too low on average. No molecule tested an oxidation, fluoride's attack on Si, or any bond of Si or Ge but Si–O, and nothing tested HfO₂, ZrO₂, a low-k film or any III–V compound but AlN. In our own tests, three new searches in place of the one, with an earlier and less thorough way of following them up, moved 102 barriers by 4 kJ/mol (6%) on average, 13 of them by over 10, and by at most 26. Converging and vibrating the structures again in a triple-zeta basis on every atom moved 21 smaller cases' barriers by 1.2 kJ/mol (1.4%) on average, and by at most 4. The forces leave out the grid's response. Adding it, on a finer grid, moved 34 structures' free energies by 0.3 kJ/mol on average (0.4% of a typical barrier), and by at most 3.", "separate_reactants": {"about": "The zero of every level is the cluster alone at 1 mol/L, and the etchant together with its waters at 1 mol/L, each in the continuum.", "cluster": {"centre": "Si2", "centre's_charge": 1.58, "centre's_neighbours": [{"atoms": "Si2–C7", "group": "CH₂(Si), which leaves", "length_ang": 1.87, "bond_order": 0.8, "charge": -1.1}, {"atoms": "Si2–O1", "group": "OH", "length_ang": 1.674, "bond_order": 0.75, "charge": -0.9, "hydrogen_bonds_accepted": 0, "angle_from_the_leaving_atom": 110}, {"atoms": "Si2–C3", "group": "CH₂(Si)", "length_ang": 1.864, "bond_order": 0.82, "charge": -1.09, "angle_from_the_leaving_atom": 111}, {"atoms": "Si2–C5", "group": "CH₂(Si)", "length_ang": 1.869, "bond_order": 0.8, "charge": -1.11, "angle_from_the_leaving_atom": 110}], "highest_filled_eV": -10.087, "lowest_empty_eV": 0.95}, "etchant_with_its_waters": {"molecules": "HF + 3 H₂O", "highest_filled_eV": -11.694}}, "mechanism": "dissociative: the bond breaks before the new group binds", "lowest_path_found": [{"point": "the reactants' complex", "molecules": "Si₄C₃H₁₆O + HF + 3 H₂O", "free_energy_at_25_C_kJ_per_mol": {"ωB97M-V": 19.6, "PBE0-D3(BJ)": 14.5, "r²SCAN-D4": 15.8, "LC-ωPBE-D3(BJ)": 18.3, "ωB97M-V in C-PCM": 19.4}, "energy_without_thermal_terms_by_ωB97M-V_kJ_per_mol": -31.4, "centre": "Si2", "centre's_charge": 1.57, "centre's_neighbours": [{"atoms": "Si2–C7", "group": "CH₂(Si), which leaves", "length_ang": 1.869, "bond_order": 0.8, "charge": -1.1}, {"atoms": "Si2–O1", "group": "OH", "length_ang": 1.674, "bond_order": 0.73, "charge": -0.88, "hydrogen_bonds_accepted": 1, "angle_from_the_leaving_atom": 109}, {"atoms": "Si2–C3", "group": "CH₂(Si)", "length_ang": 1.864, "bond_order": 0.82, "charge": -1.09, "angle_from_the_leaving_atom": 111}, {"atoms": "Si2–C5", "group": "CH₂(Si)", "length_ang": 1.868, "bond_order": 0.81, "charge": -1.1, "angle_from_the_leaving_atom": 110}]}, {"point": "saddle 1", "what": "Between the two ends of its descents, H29 moves from F9 to C7.", "unstable_mode_per_cm": "855i", "that_mode_mostly_changes": ["F9–H29", "C7–H29"], "free_energy_at_25_C_kJ_per_mol": {"ωB97M-V": 149.3, "PBE0-D3(BJ)": 145.8, "r²SCAN-D4": 134.6, "LC-ωPBE-D3(BJ)": 151.3, "ωB97M-V in C-PCM": 154.6}, "energy_without_thermal_terms_by_ωB97M-V_kJ_per_mol": 96.8, "centre": "Si2", "centre's_charge": 1.63, "centre's_neighbours": [{"atoms": "Si2–C7", "group": "CH₃(Si), which leaves", "length_ang": 1.977, "bond_order": 0.54, "charge": -1.09}, {"atoms": "Si2–O1", "group": "OH", "length_ang": 1.637, "bond_order": 0.83, "charge": -0.91, "hydrogen_bonds_accepted": 0, "angle_from_the_leaving_atom": 109}, {"atoms": "Si2–C3", "group": "CH₂(Si)", "length_ang": 1.853, "bond_order": 0.83, "charge": -1.1, "angle_from_the_leaving_atom": 110}, {"atoms": "Si2–C5", "group": "CH₂(Si)", "length_ang": 1.854, "bond_order": 0.84, "charge": -1.1, "angle_from_the_leaving_atom": 104}], "other_changing_bonds": [{"atoms": "C7–H29", "length_ang": 1.315, "bond_order": 0.47}, {"atoms": "F9–H29", "length_ang": 1.254, "bond_order": 0.3}]}, {"point": "intermediate 1", "what": "an intermediate with the bond whole", "molecules": "Si₄C₃H₁₇O⁺ + F⁻ + 3 H₂O", "free_energy_at_25_C_kJ_per_mol": {"ωB97M-V": 138.6, "PBE0-D3(BJ)": 141.2, "r²SCAN-D4": 130.7, "LC-ωPBE-D3(BJ)": 149.5, "ωB97M-V in C-PCM": 147.9}, "energy_without_thermal_terms_by_ωB97M-V_kJ_per_mol": 89.8, "centre": "Si2", "centre's_charge": 1.69, "centre's_neighbours": [{"atoms": "Si2–C7", "group": "CH₃(Si), which leaves", "length_ang": 2.484, "bond_order": 0.16, "charge": -0.92}, {"atoms": "Si2–O1", "group": "OH", "length_ang": 1.584, "bond_order": 1.02, "charge": -0.9, "hydrogen_bonds_accepted": 0, "angle_from_the_leaving_atom": 100}, {"atoms": "Si2–C3", "group": "CH₂(Si)", "length_ang": 1.828, "bond_order": 0.89, "charge": -1.1, "angle_from_the_leaving_atom": 98}, {"atoms": "Si2–C5", "group": "CH₂(Si)", "length_ang": 1.826, "bond_order": 0.88, "charge": -1.1, "angle_from_the_leaving_atom": 98}]}, {"point": "held point 1", "what": "No lower saddle was found for this part, in which Si2–C7 breaks and H13 moves from O1 to F9. In its place this is the structure relaxed with Si2–C7 held apart, from which DFT falls to the bonded side when it's let go.", "force_left_on_that_bond_eV_per_ang": 0.14, "free_energy_at_25_C_kJ_per_mol": {"ωB97M-V": 131.8, "PBE0-D3(BJ)": 134.5, "r²SCAN-D4": 124.8, "LC-ωPBE-D3(BJ)": 144.4, "ωB97M-V in C-PCM": 140.8}, "energy_without_thermal_terms_by_ωB97M-V_kJ_per_mol": 99.8, "note": "By ωB97M-V, with the thermal terms, it lies under a neighbouring minimum, and so is no barrier from that side.", "centre": "Si2", "centre's_charge": 1.7, "centre's_neighbours": [{"atoms": "Si2–C7", "group": "CH₃(Si), which leaves", "length_ang": 3.465, "bond_order": 0, "charge": -0.89}, {"atoms": "Si2–O1", "group": "O", "length_ang": 1.559, "bond_order": 1.2, "charge": -0.92, "hydrogen_bonds_accepted": 1, "angle_from_the_leaving_atom": 94}, {"atoms": "Si2–C3", "group": "CH₂(Si)", "length_ang": 1.822, "bond_order": 0.89, "charge": -1.12, "angle_from_the_leaving_atom": 92}, {"atoms": "Si2–C5", "group": "CH₂(Si)", "length_ang": 1.818, "bond_order": 0.89, "charge": -1.11, "angle_from_the_leaving_atom": 87}]}, {"point": "intermediate 2", "what": "an intermediate with the bond broken and nothing in its place", "molecules": "Si₃C₂H₁₀O + SiCH₆ + HF + 3 H₂O", "free_energy_at_25_C_kJ_per_mol": {"ωB97M-V": 117.5, "PBE0-D3(BJ)": 114.4, "r²SCAN-D4": 107.0, "LC-ωPBE-D3(BJ)": 124.3, "ωB97M-V in C-PCM": 123.9}, "energy_without_thermal_terms_by_ωB97M-V_kJ_per_mol": 71.2, "centre": "Si2", "centre's_charge": 1.62, "centre's_neighbours": [{"atoms": "Si2–C7", "group": "CH₃(Si), which leaves", "length_ang": 3.944, "bond_order": 0, "charge": -0.88}, {"atoms": "Si2–O1", "group": "O", "length_ang": 1.571, "bond_order": 1.08, "charge": -0.95, "hydrogen_bonds_accepted": 2, "angle_from_the_leaving_atom": 66}, {"atoms": "Si2–C3", "group": "CH₂(Si)", "length_ang": 1.836, "bond_order": 0.86, "charge": -1.11, "angle_from_the_leaving_atom": 99}, {"atoms": "Si2–C5", "group": "CH₂(Si)", "length_ang": 1.837, "bond_order": 0.86, "charge": -1.11, "angle_from_the_leaving_atom": 126}], "imaginary_modes_counted_as_real_per_cm": ["5i"]}, {"point": "held point 2", "what": "No lower saddle was found for this part, in which Si2–F9 forms, H31 moves from O10 to O12, H33 moves from F9 to O10 and H34 moves from O12 to O1. In its place this is the structure relaxed with Si2–F9 held apart, from which DFT falls to the bonded side when it's let go.", "force_left_on_that_bond_eV_per_ang": 0.07, "free_energy_at_25_C_kJ_per_mol": {"ωB97M-V": 126.3, "PBE0-D3(BJ)": 124.5, "r²SCAN-D4": 116.7, "LC-ωPBE-D3(BJ)": 132.7, "ωB97M-V in C-PCM": 134.2}, "energy_without_thermal_terms_by_ωB97M-V_kJ_per_mol": 80.9, "centre": "Si2", "centre's_charge": 1.59, "centre's_neighbours": [{"atoms": "Si2–C7", "group": "CH₃(Si), which leaves", "length_ang": 3.762, "bond_order": 0, "charge": -0.88}, {"atoms": "Si2–O1", "group": "O", "length_ang": 1.56, "bond_order": 1.16, "charge": -1.0, "hydrogen_bonds_accepted": 2, "angle_from_the_leaving_atom": 76}, {"atoms": "Si2–C3", "group": "CH₂(Si)", "length_ang": 1.843, "bond_order": 0.85, "charge": -1.11, "angle_from_the_leaving_atom": 76}, {"atoms": "Si2–C5", "group": "CH₂(Si)", "length_ang": 1.843, "bond_order": 0.84, "charge": -1.11, "angle_from_the_leaving_atom": 136}, {"atoms": "Si2–F9", "group": "FH", "length_ang": 3.278, "bond_order": 0, "charge": -0.59, "hydrogen_bonds_accepted": 0, "angle_from_the_leaving_atom": 141}], "other_imaginary_modes_counted_as_real_per_cm": ["6i"]}, {"point": "the products' complex", "molecules": "Si₃C₂H₁₁OF + SiCH₆ + 3 H₂O", "free_energy_at_25_C_kJ_per_mol": {"ωB97M-V": -88.5, "PBE0-D3(BJ)": -79.4, "r²SCAN-D4": -89.1, "LC-ωPBE-D3(BJ)": -78.5, "ωB97M-V in C-PCM": -84.6}, "energy_without_thermal_terms_by_ωB97M-V_kJ_per_mol": -143.1, "centre": "Si2", "centre's_charge": 1.78, "centre's_neighbours": [{"atoms": "Si2–C7", "group": "CH₃(Si), which leaves", "length_ang": 4.436, "bond_order": 0, "charge": -0.88}, {"atoms": "Si2–O1", "group": "OH", "length_ang": 1.636, "bond_order": 0.79, "charge": -0.89, "hydrogen_bonds_accepted": 1}, {"atoms": "Si2–C3", "group": "CH₂(Si)", "length_ang": 1.851, "bond_order": 0.79, "charge": -1.13}, {"atoms": "Si2–C5", "group": "CH₂(Si)", "length_ang": 1.848, "bond_order": 0.81, "charge": -1.12}, {"atoms": "Si2–F9", "group": "F", "length_ang": 1.639, "bond_order": 0.61, "charge": -0.59, "hydrogen_bonds_accepted": 0}]}], "barrier": {"at_25_C_kJ_per_mol": {"ωB97M-V": 149.3, "PBE0-D3(BJ)": 145.8, "r²SCAN-D4": 134.6, "LC-ωPBE-D3(BJ)": 151.3, "ωB97M-V in C-PCM": 154.6}, "range_over_the_methods_kJ_per_mol": 20.0, "that_range_as_percent_of_ωB97M-V's_barrier": 13, "by_ωB97M-V_it_runs": "from the separate reactants to saddle 1", "its_parts_by_ωB97M-V_kJ_per_mol": {"energy_in_a_vacuum": 95.8, "the_continuum": 1.0, "zero_point_energy": 0.3, "thermal_enthalpy": 0.4, "minus_T_times_entropy": 51.7}, "the_same_rise_by_the_structures'_B3LYP-D4_kJ_per_mol": 153.1}, "rates": [{"celsius": 25, "barrier_by_ωB97M-V_kJ_per_mol": 149.3, "log10_of_the_rate_per_second_with_1_mol_per_L_of_etchant": {"ωB97M-V": -13.4, "PBE0-D3(BJ)": -12.8, "r²SCAN-D4": -10.8, "LC-ωPBE-D3(BJ)": -13.7, "ωB97M-V in C-PCM": -14.3}, "log10_of_the_dilute_rate_constant_from_the_separate_reactants_by_ωB97M-V_L_per_mol_s": -13.4}, {"celsius": 80, "barrier_by_ωB97M-V_kJ_per_mol": 159.4, "log10_of_the_rate_per_second_with_1_mol_per_L_of_etchant": {"ωB97M-V": -10.7, "PBE0-D3(BJ)": -10.2, "r²SCAN-D4": -8.5, "LC-ωPBE-D3(BJ)": -11.0, "ωB97M-V in C-PCM": -11.5}}], "another_path": {"mechanism": "associative: the centre takes a new group, and the bond breaks afterwards", "points": ["the reactants' complex", {"point": "saddle 2", "what": "Between the two ends of its descents, Si2–F9 forms, H29 moves from F9 to O11 and H32 moves from O11 to O12.", "unstable_mode_per_cm": "138i", "that_mode_mostly_changes": ["Si2–F9"], "free_energy_at_25_C_kJ_per_mol": {"ωB97M-V": 100.0, "PBE0-D3(BJ)": 102.0, "r²SCAN-D4": 93.9, "LC-ωPBE-D3(BJ)": 104.4, "ωB97M-V in C-PCM": 106.3}, "energy_without_thermal_terms_by_ωB97M-V_kJ_per_mol": 42.6, "centre": "Si2", "centre's_charge": 1.56, "centre's_neighbours": [{"atoms": "Si2–C7", "group": "CH₂(Si), which leaves", "length_ang": 1.877, "bond_order": 0.8, "charge": -1.07}, {"atoms": "Si2–O1", "group": "OH", "length_ang": 1.724, "bond_order": 0.65, "charge": -0.82, "hydrogen_bonds_accepted": 1, "angle_from_the_leaving_atom": 116}, {"atoms": "Si2–C3", "group": "CH₂(Si)", "length_ang": 1.877, "bond_order": 0.81, "charge": -1.07, "angle_from_the_leaving_atom": 120}, {"atoms": "Si2–C5", "group": "CH₂(Si)", "length_ang": 1.928, "bond_order": 0.73, "charge": -1.1, "angle_from_the_leaving_atom": 102}, {"atoms": "Si2–F9", "group": "F", "length_ang": 2.212, "bond_order": 0.2, "charge": -0.7, "hydrogen_bonds_accepted": 1, "angle_from_the_leaving_atom": 81}], "other_changing_bonds": [{"atoms": "F9–H29", "length_ang": 1.45, "bond_order": 0.19}, {"atoms": "O11–H29", "length_ang": 1.028, "bond_order": 0.66}, {"atoms": "O11–H32", "length_ang": 1.486, "bond_order": 0.22}, {"atoms": "O12–H32", "length_ang": 1.044, "bond_order": 0.62}], "other_imaginary_modes_counted_as_real_per_cm": ["3i"]}, {"point": "intermediate 3", "what": "an adduct", "molecules": "Si₄C₃H₁₆OF⁻ + H₃O⁺ + 2 H₂O", "free_energy_at_25_C_kJ_per_mol": {"ωB97M-V": 94.3, "PBE0-D3(BJ)": 96.7, "r²SCAN-D4": 88.7, "LC-ωPBE-D3(BJ)": 100.7, "ωB97M-V in C-PCM": 101.2}, "energy_without_thermal_terms_by_ωB97M-V_kJ_per_mol": 31.3, "centre": "Si2", "centre's_charge": 1.57, "centre's_neighbours": [{"atoms": "Si2–C7", "group": "CH₂(Si), which leaves", "length_ang": 1.965, "bond_order": 0.68, "charge": -1.1}, {"atoms": "Si2–O1", "group": "OH", "length_ang": 1.748, "bond_order": 0.62, "charge": -0.81, "hydrogen_bonds_accepted": 1, "angle_from_the_leaving_atom": 91}, {"atoms": "Si2–C3", "group": "CH₂(Si)", "length_ang": 1.892, "bond_order": 0.78, "charge": -1.07, "angle_from_the_leaving_atom": 97}, {"atoms": "Si2–C5", "group": "CH₂(Si)", "length_ang": 1.893, "bond_order": 0.78, "charge": -1.07, "angle_from_the_leaving_atom": 98}, {"atoms": "Si2–F9", "group": "F", "length_ang": 1.909, "bond_order": 0.33, "charge": -0.66, "hydrogen_bonds_accepted": 1, "angle_from_the_leaving_atom": 172}]}, {"point": "saddle 3", "what": "Between the two ends of its descents, Si2–C7 breaks, H13 moves from O1 to C7 and H35 moves from O12 to O1.", "unstable_mode_per_cm": "363i", "that_mode_mostly_changes": ["C7–H13"], "free_energy_at_25_C_kJ_per_mol": {"ωB97M-V": 163.1, "PBE0-D3(BJ)": 161.5, "r²SCAN-D4": 152.9, "LC-ωPBE-D3(BJ)": 175.7, "ωB97M-V in C-PCM": 171.5}, "energy_without_thermal_terms_by_ωB97M-V_kJ_per_mol": 113.2, "centre": "Si2", "centre's_charge": 1.71, "centre's_neighbours": [{"atoms": "Si2–C7", "group": "CH₂(Si), which leaves", "length_ang": 2.679, "bond_order": 0.18, "charge": -1.19}, {"atoms": "Si2–O1", "group": "OH", "length_ang": 1.679, "bond_order": 0.69, "charge": -0.88, "hydrogen_bonds_accepted": 1, "angle_from_the_leaving_atom": 73}, {"atoms": "Si2–C3", "group": "CH₂(Si)", "length_ang": 1.863, "bond_order": 0.79, "charge": -1.11, "angle_from_the_leaving_atom": 85}, {"atoms": "Si2–C5", "group": "CH₂(Si)", "length_ang": 1.862, "bond_order": 0.81, "charge": -1.09, "angle_from_the_leaving_atom": 88}, {"atoms": "Si2–F9", "group": "F", "length_ang": 1.691, "bond_order": 0.53, "charge": -0.6, "hydrogen_bonds_accepted": 1, "angle_from_the_leaving_atom": 169}], "other_changing_bonds": [{"atoms": "O1–H13", "length_ang": 1.037, "bond_order": 0.63}, {"atoms": "O1–H35", "length_ang": 1.478, "bond_order": 0.21}, {"atoms": "C7–H13", "length_ang": 1.777, "bond_order": 0.17}, {"atoms": "O12–H35", "length_ang": 1.043, "bond_order": 0.62}], "other_imaginary_modes_counted_as_real_per_cm": ["40i"]}, "the products' complex"], "barrier_at_25_C_kJ_per_mol": {"ωB97M-V": 163.1, "PBE0-D3(BJ)": 161.5, "r²SCAN-D4": 152.9, "LC-ωPBE-D3(BJ)": 175.7, "ωB97M-V in C-PCM": 171.5}}, "net_reaction": {"about": "That bond's reaction with the neutral reagent, between separate molecules in the continuum with no explicit water, each at 1 mol/L but for water, which is pure. Against eight measured equilibria, ωB97M-V's net reactions are 28 kJ/mol (109%) too favourable for the four in which HF replaces a borate's OH, and 6 (47%) off on average for the rest. Against the NBS tables (Wagman et al., J. Phys. Chem. Ref. Data 11, Suppl. 2, 1982), ωB97M-V in SMD hydrates a lone HF 14 kJ/mol (43%) too weakly, and a water 4 kJ/mol (16%) too strongly, which by itself makes the side with HF too high.", "smiles": "F + O[Si](C[SiH3])(C[SiH3])C[SiH3] >> C[SiH3] + O[Si](F)(C[SiH3])C[SiH3]", "free_energy_at_25_C_kJ_per_mol": {"ωB97M-V": -137.7, "PBE0-D3(BJ)": -127.5, "r²SCAN-D4": -143.9, "LC-ωPBE-D3(BJ)": -126.8, "CCSD(T)": -136.3, "ωB97M-V in C-PCM": -142.0}, "energy_without_thermal_terms_by_ωB97M-V_kJ_per_mol": -129.4}, "other_saddles_or_held_points": {"about": "These are the structures' own B3LYP-D4 energies, with no thermal terms, above the reactants' complex. None is on the paths above.", "list": [{"between": ["intermediate 2", "an intermediate with the bond broken and nothing in its place"], "is_a_saddle": true, "energy_kJ_per_mol": 107.7, "changing_bonds_ang": ["O–H 1.16", "F–H 1.42", "O–H 1.26", "O–H 1.04"]}]}, "starts_in_the_search": 8824, "series": ["Si(OH)–CH₂SiH₃, with OH or CH₂SiH₃ on the centre, in which what changes is the number of CH₂SiH₃ groups on the centre", "Si(CH₂SiH₃)₂(OH)–CH₂SiH₃ with each etchant"], "structures_ang": {"the separate cluster": ["O -0.189 2.246 0.253", "Si -0.219 0.607 -0.087", "C 0.137 0.495 -1.913", "Si 1.801 1.100 -2.511", "C 1.088 -0.270 0.922", "Si 1.288 -2.107 0.639", "C -1.911 -0.087 0.301", "Si -2.446 -0.092 2.092", "H -0.343 2.523 1.168", "H 0.032 -0.563 -2.215", "H -0.650 1.054 -2.450", "H 1.996 2.541 -2.203", "H 2.907 0.342 -1.869", "H 1.934 0.930 -3.983", "H 0.870 -0.115 1.994", "H 2.064 0.210 0.727", "H 0.027 -2.834 0.941", "H 1.649 -2.390 -0.776", "H 2.359 -2.673 1.503", "H -1.952 -1.128 -0.069", "H -2.654 0.486 -0.283", "H -3.862 -0.523 2.236", "H -1.604 -1.017 2.895", "H -2.323 1.266 2.688"], "the reactants' complex": ["O 0.434 -0.543 0.748", "Si 0.403 -0.029 -0.844", "C -0.682 -1.259 -1.732", "Si -0.175 -3.056 -1.650", "C 2.144 -0.027 -1.522", "Si 2.356 0.380 -3.334", "C -0.318 1.693 -0.928", "Si -1.904 1.990 0.017", "F -1.965 -0.644 4.074", "O -1.705 -1.593 1.883", "O 1.623 1.012 2.561", "O -0.488 1.668 4.175", "H -0.881 -1.222 1.448", "H -0.735 -0.966 -2.796", "H -1.708 -1.177 -1.332", "H -1.083 -3.906 -2.465", "H -0.215 -3.563 -0.253", "H 1.206 -3.248 -2.166", "H 2.734 0.703 -0.938", "H 2.595 -1.020 -1.343", "H 1.814 1.729 -3.647", "H 3.790 0.366 -3.726", "H 1.642 -0.606 -4.188", "H -0.494 1.941 -1.990", "H 0.438 2.410 -0.559", "H -1.680 1.895 1.482", "H -2.451 3.344 -0.268", "H -2.948 0.998 -0.352", "H -1.849 -1.069 3.140", "H -1.581 -2.554 1.915", "H 0.884 1.303 3.153", "H 0.902 0.036 1.414", "H 1.956 1.826 2.153", "H -1.043 0.858 4.167", "H -1.018 2.328 3.702"], "saddle 1": ["O 1.841 0.277 -0.940", "Si 0.893 0.533 0.370", "C 0.342 -1.031 1.197", "Si -0.982 -0.920 2.515", "C 1.810 1.663 1.520", "Si 2.736 3.106 0.764", "C -0.684 1.593 -0.174", "Si -2.344 2.100 -1.008", "F -1.248 -0.470 -1.592", "O 0.551 -3.957 -1.276", "O 0.972 -1.578 -2.659", "O -2.000 -2.967 -0.944", "H 1.604 -0.447 -1.586", "H -0.004 -1.743 0.431", "H 1.246 -1.468 1.659", "H -1.230 -2.251 3.125", "H -2.258 -0.433 1.927", "H -0.585 0.022 3.593", "H 2.543 1.042 2.068", "H 1.101 2.051 2.272", "H 3.898 2.633 -0.030", "H 3.240 4.016 1.827", "H 1.850 3.895 -0.133", "H -1.006 1.792 0.864", "H -0.086 2.441 -0.551", "H -2.182 2.122 -2.476", "H -2.628 3.467 -0.513", "H -3.418 1.179 -0.586", "H -0.928 0.500 -0.864", "H 0.505 -4.755 -1.824", "H -0.390 -3.706 -1.106", "H 0.074 -1.221 -2.487", "H 0.948 -2.463 -2.225", "H -1.801 -2.014 -1.097", "H -2.386 -3.010 -0.057"], "intermediate 1": ["O 1.657 -0.178 0.725", "Si 0.287 0.603 0.876", "C 0.359 2.096 1.928", "Si 1.995 3.020 2.037", "C -1.280 -0.325 0.737", "Si -1.761 -1.364 2.239", "C 0.203 1.740 -1.330", "Si 0.098 2.401 -3.103", "F 1.906 -2.182 -0.547", "O 0.197 -1.516 -2.557", "O -1.854 -3.211 -1.523", "O 0.170 -4.040 0.135", "H 1.776 -1.093 0.166", "H 0.093 1.745 2.945", "H -0.445 2.785 1.619", "H 2.459 3.404 0.680", "H 1.813 4.248 2.849", "H 3.024 2.165 2.675", "H -2.097 0.393 0.550", "H -1.212 -1.001 -0.131", "H -1.995 -0.486 3.412", "H -0.682 -2.326 2.572", "H -3.003 -2.111 1.927", "H 0.157 0.647 -1.477", "H 1.165 2.096 -0.933", "H -1.174 1.949 -3.715", "H 1.245 1.877 -3.883", "H 0.144 3.882 -3.077", "H -0.667 2.161 -0.803", "H 0.872 -1.744 -1.879", "H -0.590 -2.029 -2.275", "H -1.208 -3.536 -0.847", "H -2.531 -2.739 -1.017", "H 0.854 -3.349 -0.068", "H 0.028 -3.982 1.091"], "held point 1": ["O 1.763 -0.359 0.927", "Si 0.416 0.343 1.277", "C 0.450 1.910 2.205", "Si 1.958 3.024 2.002", "C -1.179 -0.427 0.870", "Si -2.009 -1.410 2.260", "C 0.216 1.994 -1.764", "Si -0.040 2.888 -3.386", "F 2.056 -2.325 -0.320", "O 0.410 -1.841 -2.560", "O -1.758 -3.296 -1.474", "O 0.125 -4.138 0.348", "H 1.923 -1.401 0.276", "H 0.386 1.626 3.276", "H -0.478 2.462 1.975", "H 2.134 3.404 0.580", "H 1.763 4.250 2.814", "H 3.172 2.315 2.472", "H -1.881 0.376 0.582", "H -1.039 -1.107 0.013", "H -2.304 -0.511 3.402", "H -1.110 -2.497 2.718", "H -3.268 -1.991 1.741", "H -0.039 0.928 -1.874", "H 1.268 2.075 -1.444", "H -1.456 2.786 -3.828", "H 0.820 2.309 -4.452", "H 0.298 4.331 -3.255", "H -0.425 2.437 -0.984", "H 1.046 -1.983 -1.833", "H -0.404 -2.294 -2.247", "H -1.179 -3.612 -0.738", "H -2.415 -2.723 -1.052", "H 0.850 -3.497 0.176", "H -0.070 -4.049 1.293"], "intermediate 2": ["O -0.450 0.868 -1.034", "Si 0.763 1.350 -0.160", "C 2.458 0.857 -0.668", "Si 2.907 -0.968 -0.752", "C 0.591 2.880 0.844", "Si 1.364 2.919 2.560", "C -0.617 -2.215 0.808", "Si -0.408 -0.731 1.891", "F -2.728 1.510 -0.875", "O -2.826 -2.563 -2.184", "O -0.682 -1.034 -2.946", "O -4.006 -0.888 -0.267", "H -2.023 -2.050 -2.455", "H 2.603 1.288 -1.678", "H 3.174 1.361 0.004", "H 4.315 -1.110 -1.197", "H 2.760 -1.586 0.589", "H 2.025 -1.683 -1.705", "H -0.481 3.125 0.929", "H 1.067 3.682 0.247", "H 1.250 4.283 3.131", "H 2.796 2.536 2.490", "H 0.660 1.961 3.449", "H -1.449 -2.828 1.193", "H 0.298 -2.826 0.809", "H -1.573 0.175 1.963", "H 0.144 -1.012 3.234", "H 0.699 0.149 1.277", "H -0.852 -1.915 -0.223", "H -2.478 -3.357 -1.752", "H -1.711 1.245 -0.937", "H 0.137 -1.553 -2.959", "H -0.535 -0.348 -2.247", "H -3.603 -1.498 -0.925", "H -3.586 -0.025 -0.454"], "held point 2": ["O 0.973 0.539 -0.711", "Si -0.110 -0.367 -0.046", "C 0.398 -1.895 0.850", "Si -0.618 -2.479 2.318", "C -1.867 -0.258 -0.590", "Si -2.602 1.454 -0.825", "C 1.884 0.931 2.868", "Si 0.235 1.630 2.394", "F 0.155 -2.340 -2.650", "O -0.583 -0.509 -4.082", "O 3.610 -0.001 -0.676", "O 0.738 1.593 -3.121", "H 2.636 0.197 -0.648", "H 0.377 -2.700 0.090", "H 1.449 -1.776 1.163", "H -0.034 -3.727 2.870", "H -0.628 -1.448 3.387", "H -2.019 -2.744 1.908", "H -1.923 -0.792 -1.557", "H -2.494 -0.821 0.123", "H -1.883 2.202 -1.884", "H -2.514 2.226 0.442", "H -4.032 1.341 -1.208", "H 2.419 1.654 3.505", "H 1.761 -0.007 3.432", "H -0.507 0.598 1.549", "H -0.687 1.832 3.535", "H 0.297 2.833 1.538", "H 2.495 0.733 1.975", "H -1.532 -0.350 -3.951", "H -0.126 0.325 -3.762", "H 3.904 0.084 0.242", "H -0.161 -1.589 -3.241", "H 0.825 1.260 -2.180", "H 0.163 2.371 -3.060"], "the products' complex": ["O -0.022 1.092 1.187", "Si -1.623 0.762 1.109", "C -2.216 0.344 -0.593", "Si -2.212 1.671 -1.917", "C -1.999 -0.521 2.385", "Si -1.423 -2.277 2.063", "C 1.235 -0.484 -2.046", "Si 1.177 -2.296 -1.602", "F -2.409 2.132 1.545", "O 2.252 -0.329 1.803", "O 3.648 1.275 0.065", "O 1.401 2.800 -0.243", "H 1.373 0.084 1.637", "H -3.255 -0.024 -0.502", "H -1.616 -0.508 -0.957", "H -3.198 2.734 -1.592", "H -2.577 1.088 -3.234", "H -0.878 2.310 -2.053", "H -3.094 -0.554 2.522", "H -1.564 -0.186 3.344", "H 0.035 -2.327 1.794", "H -1.706 -3.134 3.245", "H -2.133 -2.852 0.893", "H 0.892 0.128 -1.200", "H 0.584 -0.276 -2.911", "H 1.684 -3.141 -2.717", "H -0.213 -2.728 -1.300", "H 2.011 -2.581 -0.403", "H 2.261 -0.176 -2.301", "H 2.157 -1.244 1.497", "H 2.267 2.318 -0.204", "H 4.359 1.706 0.561", "H 3.232 0.644 0.704", "H 0.432 1.766 0.599", "H 1.141 2.784 -1.177"], "saddle 2": ["O -0.994 0.181 0.607", "Si 0.506 -0.640 0.391", "C 1.446 -0.262 -1.190", "Si 0.439 0.536 -2.542", "C -0.300 -2.339 -0.036", "Si 0.772 -3.817 -0.391", "C 1.448 -1.053 1.961", "Si 0.435 -0.916 3.521", "F 1.167 1.402 0.922", "O -3.075 2.571 -2.019", "O 0.443 3.663 0.240", "O -1.813 2.554 0.266", "H -1.754 -0.408 0.488", "H 1.829 -1.211 -1.602", "H 2.310 0.388 -0.986", "H 0.045 1.927 -2.202", "H -0.809 -0.227 -2.818", "H 1.205 0.595 -3.818", "H -0.954 -2.204 -0.918", "H -0.967 -2.629 0.798", "H 1.621 -4.188 0.776", "H 1.689 -3.584 -1.541", "H -0.037 -5.023 -0.729", "H 2.327 -0.401 2.074", "H 1.805 -2.095 1.901", "H -0.800 -1.742 3.440", "H 1.201 -1.393 4.706", "H 0.021 0.484 3.800", "H 0.833 2.746 0.492", "H -2.451 2.590 -2.763", "H -3.635 3.354 -2.145", "H -0.942 3.126 0.195", "H 0.752 3.846 -0.661", "H -1.474 1.585 0.411", "H -2.290 2.582 -0.627"], "intermediate 3": ["O 0.481 -1.019 -0.105", "Si 0.166 0.660 0.263", "C -1.228 1.046 1.483", "Si -1.999 -0.471 2.242", "C 0.835 1.970 -0.929", "Si 2.000 1.286 -2.215", "C 1.641 0.673 1.561", "Si 2.163 2.278 2.335", "F -1.218 0.377 -1.021", "O -2.511 -3.765 -0.477", "O -0.491 -2.657 -1.697", "O -1.438 -0.853 -3.270", "H -2.280 -4.589 -0.017", "H -2.035 1.611 0.990", "H -0.847 1.661 2.315", "H -3.026 -0.116 3.264", "H -0.987 -1.322 2.925", "H -2.682 -1.322 1.230", "H 1.396 2.744 -0.379", "H 0.013 2.471 -1.463", "H 2.577 2.367 -3.064", "H 3.144 0.567 -1.591", "H 1.319 0.332 -3.131", "H 2.553 0.252 1.095", "H 1.374 -0.017 2.384", "H 1.010 3.133 2.739", "H 2.991 3.095 1.404", "H 2.986 2.086 3.566", "H -1.356 -0.252 -2.477", "H -2.788 -3.156 0.229", "H 1.230 -1.387 0.384", "H -0.077 -1.965 -1.003", "H -1.269 -3.112 -1.234", "H -0.770 -0.540 -3.899", "H -0.876 -2.066 -2.436"], "saddle 3": ["O 0.413 -1.019 -0.649", "Si 0.903 0.231 0.360", "C -0.401 1.204 1.268", "Si -2.075 0.389 1.437", "C 2.519 1.057 -0.054", "Si 2.786 2.752 0.689", "C -0.110 1.345 -1.856", "Si 0.502 1.126 -3.559", "F 1.406 -0.756 1.638", "O -3.274 -2.953 -0.315", "O 0.105 -3.051 2.472", "O -0.709 -3.170 0.026", "H 0.086 -0.355 -1.374", "H -0.554 2.180 0.783", "H -0.027 1.397 2.290", "H -1.978 -0.889 2.188", "H -3.017 1.274 2.174", "H -2.680 0.092 0.112", "H 2.631 1.145 -1.145", "H 3.332 0.403 0.309", "H 1.780 3.725 0.190", "H 2.681 2.708 2.172", "H 4.135 3.275 0.344", "H -1.211 1.434 -1.816", "H 0.317 2.268 -1.426", "H 0.259 2.204 -4.584", "H -0.062 -0.105 -4.201", "H 1.990 0.948 -3.585", "H 0.605 -2.217 2.349", "H -3.783 -3.221 0.467", "H -3.499 -2.017 -0.447", "H -0.600 -2.829 3.101", "H -0.476 -3.209 1.020", "H -1.718 -3.083 -0.071", "H -0.275 -2.281 -0.304"]}, "run_times": ["search by a learned potential (OrbMol-v2) plus a model of solvation (35 atoms): 738 s on 32 vCPUs (AMD EPYC).", "convergence of saddles, with the descents to their ends, by B3LYP-D4 in C-PCM water, in PySCF, 6 runs (35 atoms): 776 to 1,252 s each on 16 vCPUs (AMD EPYC, Intel Xeon).", "relaxation of the lowest candidates by B3LYP-D4 in C-PCM water, in PySCF, 6 runs (35 atoms): 57 to 928 s each on 16 vCPUs (AMD EPYC, Intel Xeon).", "vibrations by B3LYP-D4 in C-PCM water, in PySCF, 10 runs (35 atoms): 882 to 1,895 s each on 32 vCPUs (AMD EPYC, Intel Xeon).", "search by a learned potential (OrbMol-v2) plus a model of solvation, 3 runs (11 to 24 atoms): 43 to 238 s each on 16 vCPUs (AMD EPYC).", "relaxation of the lowest candidates by B3LYP-D4 in C-PCM water, in PySCF, 2 runs (18 to 24 atoms): 189 to 377 s each on 8 vCPUs (AMD EPYC, Intel Xeon).", "vibrations by B3LYP-D4 in C-PCM water, in PySCF, 2 runs (18 to 24 atoms): 247 to 740 s each on 16 vCPUs (AMD EPYC).", "relaxation of the lowest candidates by B3LYP-D4 in C-PCM water, in PySCF, 3 runs (2 to 11 atoms): 12 to 117 s each on 4 vCPUs (AMD EPYC, Intel Xeon).", "vibrations by B3LYP-D4 in C-PCM water, in PySCF, 3 runs (2 to 11 atoms): 7 to 113 s each on 4 vCPUs (AMD EPYC, Intel Xeon).", "search by a learned potential (OrbMol-v2) plus a model of solvation, 2 runs (2 to 8 atoms): 11 to 21 s each on 4 vCPUs (AMD EPYC, Intel Xeon).", "def2-TZVPD single points in PySCF, in four functionals in SMD water, and in ωB97M-V also in C-PCM and a vacuum, 10 runs (35 atoms): 624 to 1,095 s each on 8 vCPUs (AMD EPYC, Intel Xeon).", "def2-TZVPD single points in PySCF, in four functionals in SMD water, and in ωB97M-V also in C-PCM and a vacuum, 5 runs (2 to 24 atoms): 11 to 448 s each on 4 vCPUs (AMD EPYC)."]}